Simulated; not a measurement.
{"formula": "C15H13Cl3N3NdO", "space_group": "P-1", "property": "orbital make-up of the electronic states", "method": {"name": "r²SCAN+rVV10, with Löwdin's projections of the states", "program": "our DFT code", "known_error": "In our tests on 61 crystals, our DFT code and VASP agreed within 0.05 eV on a centre and 1 point on a share nine times in ten, but another choice of orbitals often changes a share by 10 to 60% of itself, and typically moves a centre by 0.1 eV, or by 0.3 for an early metal's d and 0.7 for a metal's p."}, "notes": ["Our DFT code projects the states on free atoms' orbitals, made orthogonal by Löwdin's method, and our own script averages over energy, so counts and shares are approximate.", "A shell's centre is the mean energy of the middle 80% of its filled states, over all its element's atoms, and its marks are the means around their 10% and 90% points. Its count includes its share of the bonds, so a formally empty shell has one too.", "What a shell has below the lowest energy that is counted, as in the 2s bands of N, O and F, is left out, so its count can be short.", "Energies are from the valence-band top, and states are counted down to −12 eV. A shell may have gaps between its marks, so its centre is a mean and needn't be a level. Weight in a distant band can pull a mark far out, and the centre too.", "The shares of the highest filled and the lowest empty state are means over any states that are degenerate with them. Those within 0.3 eV can differ, since a flatter band nearby can outweigh that state.", "The rest of the states lies in shells that aren't named, such as most elements' outer s, or in no orbital, as between the atoms. Most metals' empty p shells aren't projected on, so their neighbours' counts and shares take in part of that weight.", "The d shell of Nd is wide enough to take in part of the neighbours' states, so its weight in the filled states can be too high.", "The remaining notes are on the crystal's structure and ground state.", "Nd is calculated as trivalent, with its 4f electrons held in the core, so their moment and levels are left out. Its PAW file is pslibrary's, regenerated with an added f projector that was set by agreement with VASP.", "The gap in r²SCAN+rVV10 is usually too narrow, but the 4f levels that are left out, above all Pr's and Tb's, can really lie inside a wide gap, and make the real one narrower still."], "structure": {"cell": {"a": 9.702, "b": 9.798, "c": 10.178, "alpha": 94.22, "beta": 109.53, "gamma": 113.79}, "sites": [["N", "2i", 0.1299, 0.3594, 0.2104], ["N", "2i", 0.2049, 0.7519, 0.8891], ["N", "2i", 0.3353, 0.8083, 0.6898], ["H", "2i", 0.0459, 0.3021, 0.8561], ["H", "2i", 0.0423, 0.9188, 0.395], ["H", "2i", 0.1681, 0.0348, 0.5374], ["H", "2i", 0.162, 0.6847, 0.1967], ["H", "2i", 0.2002, 0.0444, 0.2146], ["H", "2i", 0.308, 0.8148, 0.4818], ["H", "2i", 0.3425, 0.3913, 0.9453], ["H", "2i", 0.309, 0.0907, 0.0268], ["H", "2i", 0.3583, 0.4376, 0.3737], ["H", "2i", 0.3951, 0.0946, 0.4674], ["H", "2i", 0.4077, 0.1654, 0.8926], ["H", "2i", 0.4599, 0.7608, 0.2762], ["H", "2i", 0.5079, 0.4729, 0.2153], ["Nd", "2i", 0.0274, 0.7258, 0.6232], ["C", "2i", 0.0429, 0.3266, 0.0675], ["C", "2i", 0.1172, 0.335, 0.9704], ["C", "2i", 0.1341, 0.7173, 0.9833], ["C", "2i", 0.2225, 0.7188, 0.124], ["C", "2i", 0.2852, 0.3859, 0.0212], ["C", "2i", 0.2925, 0.4113, 0.2583], ["C", "2i", 0.3307, 0.0851, 0.2418], ["C", "2i", 0.3666, 0.7937, 0.9328], ["C", "2i", 0.3757, 0.4284, 0.1681], ["C", "2i", 0.3881, 0.7606, 0.1684], ["C", "2i", 0.3926, 0.1128, 0.1367], ["C", "2i", 0.3965, 0.8356, 0.5892], ["C", "2i", 0.4392, 0.8315, 0.8259], ["C", "2i", 0.4384, 0.1128, 0.3821], ["C", "2i", 0.4622, 0.8, 0.0727], ["O", "2i", 0.1208, 0.9265, 0.4893], ["Cl", "2i", 0.0036, 0.5723, 0.3585], ["Cl", "2i", 0.0871, 1.0051, 0.7799], ["Cl", "2i", 0.2676, 0.2909, 0.5598]], "relaxed_in": "r²SCAN+rVV10", "starting_structure": "a measured one from the Crystallography Open Database"}, "values": {"filled_shells": {"N 2p": {"electrons_per_atom": 3.6, "centre_eV": -4.02, "lower_mark_eV": -9.4, "upper_mark_eV": -1.3}, "H 1s": {"electrons_per_atom": 0.6, "centre_eV": -5.85, "lower_mark_eV": -9.8, "upper_mark_eV": -3.0}, "Nd 5d": {"electrons_per_atom": 1.3, "centre_eV": -2.17, "lower_mark_eV": -5.0, "upper_mark_eV": -1.1}, "C 2p": {"electrons_per_atom": 2.8, "centre_eV": -4.89, "lower_mark_eV": -9.8, "upper_mark_eV": -1.2}, "O 2p": {"electrons_per_atom": 5.0, "centre_eV": -4.42, "lower_mark_eV": -7.6, "upper_mark_eV": -1.6}, "Cl 3p": {"electrons_per_atom": 5.6, "centre_eV": -1.18, "lower_mark_eV": -2.3, "upper_mark_eV": -0.6}}, "shares_within_0.3_eV_of_the_valence_band_top_percent": {"C 2p": 89, "Cl 3p": 6, "N 2p": 4, "the rest": 1}, "shares_within_0.3_eV_of_the_conduction_band_bottom_percent": {"C 2p": 66, "N 2p": 27, "Nd 5d": 3, "Cl 3p": 1, "the rest": 4}, "shares_of_the_highest_filled_state_percent": {"C 2p": 93, "N 2p": 4, "Cl 3p": 2, "the rest": 1}, "shares_of_the_lowest_empty_state_percent": {"C 2p": 61, "N 2p": 31, "Nd 5d": 3, "Cl 3p": 1, "the rest": 4}}, "ground_state": {"method": "r²SCAN+rVV10", "program": "our DFT code", "energy_above_hull_meV_per_atom": 191, "magnetic_order_without_4f_moments": "none"}, "run_times": {"this_property": ["Our DFT code, r²SCAN+rVV10 single point with density of states (72 atoms, 3×3×3 k-mesh, 294-point k-mesh for the density of states): 7.6 min on 16 vCPUs (Intel Xeon)."]}}